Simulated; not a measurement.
{"material": "amorphous SiO₂/largely crystalline HfO₂ with an oxide layer of 50% Ac and 50% Ge", "family": "dipole layers between amorphous silica and largely crystalline hafnia", "design": {"dopant": "Ge", "codopant": "Ac", "share": 50}, "added_cations_1e14_per_cm2": {"Ac": 3.63, "Ge": 3.63}, "method": "Learned potentials made this structure. NEP89 quenched the two films, and PET-MAD relaxed them, and then, with every mass set to 25 u, melted the middle of the stack at 5000 K, held it at 3200 K for 4.5 ps, cooled it to 1400 K in 9 ps and then to 100 K, and relaxed it. r²SCAN at 500 eV (PAW, Γ point, dipole correction) then relaxed it for up to 12 steps, towards 0.12 eV/Å. Atoms tagged 0 stayed where the potentials put them, and those tagged 2 moved as one body. The undoped stacks' and crystalline oxides' values were calculated beforehand in the DFT code, with the same PAW files. A threshold shift is the vacuum step of a blank, which is the same stack with a layer of HfO₂, less this stack's.", "check_against_measurements": "This method missed its check: for six elements, differences between mean shifts were 0.32 V off, where 0.25 was allowed and predicting no change gives 0.44. That supports a large change's direction, and not its size. The other quantities are unchecked. No measured shift was compared for Ac. No measured shift was compared for Ge.", "limits": "There is no silicon channel, gate metal or fixed charge, and the layer was put at the interface by hand. The potentials have no explicit long-range electrostatics. PET-MAD's energies favour large dipoles more than r²SCAN's do, so it probably exaggerates differences between layers. The slab's free faces can set its gap. The melt's height is fixed by an assumed volume for each oxide, which the added thickness mostly repeats.", "note": "This is one small glass. Its step scatters from glass to glass by 0.6 to 1.2 V, depending on the layer, so only the mean of many is a prediction. A state's shares are as the DFT code divides it among the atoms, and another division would give other shares.", "zero_of_the_shifts": "The blank only adds HfO₂ to HfO₂, which should shift nothing, yet its vacuum step lies 0.26 ± 0.05 V from that of the stack with no layer, for an unknown cause. So the zero of these shifts is unsure by about that much, and those from the blank were mostly more negative than the measured ones.", "threshold_shift_of_all_cells_V": {"mean": -0.442, "standard_error": 0.082, "cells": 124, "mean_from_the_stack_with_no_layer": -0.177}, "r2SCAN": {"vacuum_step_hafnia_less_silica_eV": -1.245, "slab_gap_eV": 3.936, "highest_filled_state_shares": {"O": 0.94, "Si": 0.04, "Hf": 0.0, "Ge": 0.0, "Ac": 0.01}, "lowest_empty_state_shares": {"O": 0.59, "Si": 0.03, "Hf": 0.22, "Ge": 0.09, "Ac": 0.07}, "threshold_shift_V": -1.14, "largest_force_left_eV_per_angstrom": 0.386, "dopants": {"Ac": {"effective_coordination_number": 5.78, "oxygen_bond_angstrom": 2.55, "share_of_its_oxygens_on_Si": 0.22, "share_of_its_oxygens_on_Hf": 0.74}, "Ge": {"effective_coordination_number": 4.04, "oxygen_bond_angstrom": 1.761, "share_of_its_oxygens_on_Si": 0.31, "share_of_its_oxygens_on_Hf": 0.56}}, "Si_O_Si_bridges": 43, "oxygens_on_one_Si": 10, "O_O_bonds": 0}, "structure_from_the_learned_potentials": {"cell_angstrom": [10.5, 10.5, 30.0], "elements": "O Si Si Si O O O Si O O O Si Si O Si O Si Si Si O Si O O Si O O O Si Si O O O O O Si O O Si O O Si O O O O Si O O Si O O O O Si O Si O O O Si Si O O Si O O O O O O O O Hf O O Hf O O O O Hf O O Hf Hf O Hf O O O Hf O Hf O O O O O Hf O Hf O O O Hf O O Hf O O Hf Hf O O Hf O O O O Hf Hf O O O O Hf O Hf O O Hf O O O Hf O O O Hf O Hf O O Hf O O O O Ge Ac O Ge O Ac O O O Ge Ac Ac O O Ge O O O", "tags": "1110001111100100011011100101100111000101100000110010101100000111001000012121221112122112221111122121211122121111212222112211112222121122222211211111111111111111111111", "positions_angstrom": [[2.457, 0.531, 13.216], [5.365, 3.177, 11.254], [6.425, 7.3, 9.403], [1.159, 3.825, 6.222], [6.919, 7.622, 6.238], [6.469, 1.469, 6.459], [10.23, 4.247, 10.196], [9.931, 4.375, 11.774], [1.824, 5.015, 20.937], [8.013, 0.72, 11.558], [5.756, 0.196, 10.276], [8.874, 3.632, 6.548], [10.361, 4.846, 8.723], [1.218, 7.012, 14.547], [3.841, 4.795, 6.026], [1.033, 4.197, 7.809], [7.846, 0.888, 7.137], [7.113, 1.029, 10.197], [4.606, 9.599, 10.199], [4.77, 3.497, 5.627], [1.327, 5.517, 13.875], [10.054, 1.054, 10.329], [1.697, 10.332, 10.694], [8.081, 8.376, 7.122], [1.217, 0.791, 8.459], [0.64, 5.289, 12.413], [1.856, 8.238, 7.64], [1.507, 8.19, 15.669], [0.533, 10.494, 9.626], [8.982, 2.022, 6.841], [10.392, 9.069, 9.091], [4.698, 2.038, 12.246], [5.338, 8.17, 10.192], [6.789, 6.812, 13.013], [2.26, 1.358, 7.356], [3.602, 4.779, 7.625], [3.718, 9.927, 8.849], [9.542, 1.294, 11.851], [2.317, 4.683, 5.434], [9.742, 2.845, 12.28], [3.936, 1.412, 13.551], [7.567, 8.204, 8.681], [1.594, 2.268, 6.207], [10.159, 4.002, 5.596], [4.715, 6.122, 5.704], [6.066, 3.047, 6.51], [5.952, 4.444, 12.092], [3.846, 9.568, 11.638], [0.318, 7.854, 8.115], [0.245, 6.421, 8.889], [4.733, 0.495, 14.593], [8.157, 9.908, 6.58], [10.275, 0.371, 12.965], [4.162, 3.597, 8.567], [0.344, 4.694, 14.866], [7.036, 5.659, 11.93], [7.372, 3.883, 5.986], [3.384, 2.216, 8.168], [7.768, 0.681, 8.722], [3.17, 9.232, 7.473], [5.41, 7.195, 6.714], [4.248, 3.732, 10.185], [7.05, 6.223, 10.408], [2.283, 9.743, 12.045], [5.585, 6.609, 8.229], [2.811, 0.039, 6.58], [6.645, 2.564, 10.46], [9.612, 7.793, 6.994], [8.996, 4.578, 7.87], [4.389, 8.449, 6.782], [5.712, 3.369, 8.082], [3.004, 8.654, 16.038], [4.092, 10.44, 24.138], [9.328, 5.002, 20.401], [5.564, 10.442, 22.753], [2.537, 0.021, 20.169], [2.8, 8.698, 24.51], [8.084, 6.94, 22.558], [0.156, 4.622, 17.651], [6.973, 8.785, 20.91], [10.266, 8.761, 18.447], [8.088, 3.441, 22.56], [9.116, 10.081, 17.384], [4.092, 3.441, 24.14], [6.676, 5.194, 23.044], [2.114, 8.728, 20.874], [3.989, 0.009, 16.484], [5.559, 6.942, 22.751], [10.493, 1.69, 24.561], [10.493, 8.692, 24.563], [6.578, 3.517, 16.752], [4.469, 6.688, 20.152], [8.164, 3.43, 20.418], [3.985, 1.488, 20.479], [0.565, 7.568, 16.888], [2.839, 10.442, 22.552], [5.24, 8.69, 24.566], [10.348, 1.68, 15.321], [9.344, 3.441, 24.141], [6.724, 5.133, 20.778], [1.426, 5.195, 23.039], [5.893, 9.322, 16.56], [8.859, 7.093, 15.074], [9.546, 9.197, 20.312], [1.429, 1.693, 23.037], [0.308, 6.944, 22.748], [2.002, 3.113, 18.658], [6.679, 1.691, 23.046], [3.265, 2.673, 14.28], [6.805, 1.771, 20.947], [9.03, 6.942, 20.475], [9.792, 5.724, 16.166], [5.564, 3.442, 22.754], [5.045, 1.873, 17.21], [1.428, 8.694, 23.036], [0.313, 10.443, 22.747], [10.491, 5.192, 24.563], [5.238, 5.192, 24.566], [8.007, 4.866, 16.282], [2.786, 3.205, 20.516], [9.342, 6.942, 24.14], [8.09, 10.435, 22.56], [4.01, 10.206, 18.627], [1.133, 10.263, 18.683], [1.51, 1.654, 20.895], [8.128, 0.073, 20.471], [2.837, 3.444, 22.556], [9.347, 10.439, 24.14], [8.05, 5.194, 24.514], [8.053, 1.694, 24.515], [7.556, 10.486, 16.175], [2.797, 5.197, 24.51], [2.721, 4.319, 16.358], [4.551, 3.772, 19.632], [6.678, 8.692, 23.044], [2.832, 6.951, 22.554], [0.312, 3.444, 22.748], [2.8, 1.694, 24.509], [4.089, 6.943, 24.139], [5.241, 1.691, 24.566], [2.38, 6.803, 20.306], [2.929, 5.262, 13.792], [8.05, 8.691, 24.516], [5.496, 1.663, 19.18], [0.39, 7.148, 19.697], [6.827, 0.15, 18.892], [5.905, 5.72, 17.947], [2.647, 6.072, 18.447], [3.688, 4.195, 14.959], [5.889, 8.33, 18.878], [7.583, 1.971, 16.111], [5.421, 5.287, 19.573], [8.58, 5.172, 12.148], [0.047, 1.831, 17.648], [7.911, 9.55, 14.56], [6.984, 3.19, 18.71], [2.234, 0.81, 16.0], [1.004, 0.64, 14.633], [6.551, 6.958, 15.298], [9.527, 8.46, 13.207], [0.608, 9.425, 15.028], [5.36, 4.502, 15.315], [1.896, 4.671, 17.823], [9.204, 1.785, 19.852], [1.392, 8.573, 12.554], [8.42, 7.461, 18.645]]}, "structure_after_r2SCAN": {"cell_angstrom": [10.5, 10.5, 30.0], "elements": "O Si Si Si O O O Si O O O Si Si O Si O Si Si Si O Si O O Si O O O Si Si O O O O O Si O O Si O O Si O O O O Si O O Si O O O O Si O Si O O O Si Si O O Si O O O O O O O O Hf O O Hf O O O O Hf O O Hf Hf O Hf O O O Hf O Hf O O O O O Hf O Hf O O O Hf O O Hf O O Hf Hf O O Hf O O O O Hf Hf O O O O Hf O Hf O O Hf O O O Hf O O O Hf O Hf O O Hf O O O O Ge Ac O Ge O Ac O O O Ge Ac Ac O O Ge O O O", "tags": "1110001111100100011011100101100111000101100000110010101100000111001000012121221112122112221111122121211122121111212222112211112222121122222211211111111111111111111111", "positions_angstrom": [[2.357, 0.368, 13.144], [5.309, 3.107, 11.264], [6.434, 7.281, 9.394], [1.159, 3.825, 6.222], [6.919, 7.622, 6.238], [6.469, 1.469, 6.459], [10.239, 4.256, 10.208], [9.855, 4.268, 11.78], [1.374, 4.649, 20.892], [7.95, 0.58, 11.506], [5.688, 0.156, 10.273], [8.874, 3.632, 6.548], [10.361, 4.846, 8.723], [0.801, 7.106, 14.34], [3.841, 4.795, 6.026], [1.033, 4.197, 7.809], [7.846, 0.888, 7.137], [7.052, 0.966, 10.183], [4.559, 9.536, 10.213], [4.77, 3.497, 5.627], [0.925, 5.509, 14.093], [10.005, 1.01, 10.301], [1.733, 10.405, 10.652], [8.081, 8.376, 7.122], [1.217, 0.791, 8.459], [0.548, 5.002, 12.598], [1.856, 8.238, 7.64], [1.129, 8.111, 15.6], [0.535, 10.491, 9.621], [8.982, 2.022, 6.841], [10.392, 9.069, 9.091], [4.621, 1.967, 12.225], [5.368, 8.144, 10.206], [6.703, 6.778, 12.892], [2.26, 1.358, 7.356], [3.602, 4.779, 7.625], [3.718, 9.927, 8.849], [9.448, 1.196, 11.809], [2.317, 4.683, 5.434], [9.542, 2.75, 12.205], [3.746, 1.344, 13.478], [7.567, 8.204, 8.681], [1.594, 2.268, 6.207], [10.159, 4.002, 5.596], [4.715, 6.122, 5.704], [6.066, 3.047, 6.51], [5.917, 4.387, 12.085], [3.752, 9.388, 11.61], [0.318, 7.854, 8.115], [0.245, 6.421, 8.889], [4.554, 0.505, 14.584], [8.157, 9.908, 6.58], [10.19, 0.29, 12.915], [4.162, 3.597, 8.567], [-0.138, 4.93, 15.123], [6.998, 5.597, 11.86], [7.372, 3.883, 5.986], [3.384, 2.216, 8.168], [7.768, 0.681, 8.722], [3.17, 9.232, 7.473], [5.41, 7.195, 6.714], [4.226, 3.716, 10.184], [7.052, 6.147, 10.334], [2.172, 9.628, 11.972], [5.585, 6.609, 8.229], [2.811, 0.039, 6.58], [6.596, 2.5, 10.471], [9.612, 7.793, 6.994], [8.996, 4.578, 7.87], [4.389, 8.449, 6.782], [5.712, 3.369, 8.082], [2.653, 8.46, 15.964], [3.637, 10.027, 24.079], [8.815, 4.702, 20.374], [5.109, 10.028, 22.694], [2.117, -0.338, 20.079], [2.344, 8.284, 24.452], [7.629, 6.526, 22.5], [-0.436, 4.304, 17.62], [6.656, 8.259, 20.77], [9.9, 8.544, 18.361], [7.632, 3.027, 22.501], [8.686, 9.792, 17.33], [3.637, 3.027, 24.082], [6.221, 4.78, 22.986], [1.724, 8.351, 20.763], [3.689, -0.221, 16.385], [5.104, 6.528, 22.692], [10.038, 1.277, 24.502], [10.037, 8.278, 24.505], [6.196, 3.265, 16.791], [3.99, 6.32, 20.044], [7.729, 3.081, 20.397], [3.538, 1.129, 20.438], [0.22, 7.433, 16.812], [2.384, 10.028, 22.494], [4.785, 8.276, 24.508], [10.268, 1.781, 15.139], [8.889, 3.027, 24.083], [6.194, 4.692, 20.78], [0.97, 4.782, 22.98], [5.511, 8.981, 16.398], [8.285, 7.088, 15.261], [9.13, 8.851, 20.212], [0.974, 1.279, 22.979], [-0.147, 6.53, 22.69], [1.344, 2.794, 18.73], [6.224, 1.277, 22.988], [2.907, 2.632, 13.98], [6.339, 1.358, 20.904], [8.568, 6.655, 20.352], [9.121, 5.747, 16.468], [5.109, 3.028, 22.695], [4.785, 1.532, 17.15], [0.973, 8.28, 22.978], [-0.142, 10.029, 22.689], [10.036, 4.779, 24.505], [4.782, 4.779, 24.508], [7.449, 4.699, 16.197], [2.293, 2.817, 20.457], [8.887, 6.528, 24.082], [7.635, 10.021, 22.502], [3.65, 9.939, 18.535], [0.752, 9.994, 18.579], [1.074, 1.226, 20.869], [7.701, -0.275, 20.403], [2.382, 3.03, 22.498], [8.892, 10.025, 24.081], [7.595, 4.78, 24.456], [7.598, 1.28, 24.457], [7.12, 10.296, 16.145], [2.342, 4.784, 24.451], [2.214, 3.539, 16.477], [4.031, 3.391, 19.532], [6.222, 8.278, 22.985], [2.377, 6.537, 22.496], [-0.144, 3.03, 22.69], [2.345, 1.28, 24.451], [3.634, 6.529, 24.08], [4.786, 1.277, 24.508], [1.899, 6.41, 20.194], [2.518, 5.304, 14.381], [7.595, 8.277, 24.458], [5.062, 1.289, 19.154], [-0.053, 6.822, 19.608], [6.401, -0.236, 18.852], [5.496, 5.315, 17.956], [2.134, 5.674, 18.315], [3.186, 3.875, 15.123], [5.441, 7.962, 18.728], [7.418, 1.773, 16.324], [4.93, 4.89, 19.549], [8.535, 5.133, 12.116], [-0.495, 1.59, 17.457], [7.679, 9.764, 14.458], [6.526, 2.863, 18.75], [2.042, 0.634, 15.826], [0.781, 0.573, 14.506], [5.992, 6.588, 15.122], [9.187, 8.382, 13.282], [0.272, 9.409, 15.049], [4.878, 4.14, 15.414], [1.305, 4.28, 17.762], [8.738, 1.419, 19.849], [1.152, 8.516, 12.342], [8.147, 6.98, 18.378]]}, "run_times": ["melt and quench of 2 cells with the learned potential PET-MAD, 64 runs (166 atoms): 2,563 to 6,130 s each on 4 vCPUs (AMD EPYC, Intel Xeon).", "r²SCAN relaxation, 128 runs (166 atoms): 280 to 3,673 s each on 16 vCPUs (AMD EPYC, Intel Xeon).", "HSE06 single point, 4 runs (166 atoms): 729 to 1,142 s each on 16 vCPUs (AMD EPYC)."]}